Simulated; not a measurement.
{"formula": "C16H16N6O12", "space_group": "P-1", "property": "relaxed structure and formation energy", "method": {"name": "r²SCAN+rVV10", "program": "dft", "known_error": "On molecular and organic crystals with hydrogen in our tests, none with a Hubbard U, it put 14 formation energies 0.1 eV per atom below their measured enthalpies, and made volumes 5% too small, on average. Its competing phases and elements may have used any of our builds. Put on one zero, their energies agreed within 0.13 meV per atom in nine of ten, but about one magnetic run in fifty ended in another state."}, "notes": ["The hull is built from a list of measured and predicted phases of these elements, in the same method. Most of those were relaxed by a learned potential and then loosely by DFT, which in a few left the potential's cell as it was.", "The formation energy leaves out zero-point energy, which matters with so much hydrogen, and in our tests those of compounds rich in N–H bonds lay 0.06 to 0.19 eV per atom below their measured enthalpies.", "The cohesive energy is relative to free atoms, and not to free molecules.", "An organic compound can lie far above the hull and still keep, since its bonds change only over high barriers.", "The groups are judged by their atoms' distances, and leave out bonds to metals.", "A label such as C1 counts that element's sites, in the structure's order.", "The formation energy is relative to graphite, H₂ molecules, O₂ molecules and N₂ molecules.", "Our list of phases has no other structure of this formula, so none was compared.", "In a crystal of molecules, the gap in r²SCAN+rVV10 was typically 35 to 45% narrower than by G₀W₀ in our tests."], "values": {"formation_energy_eV_per_atom": -0.298, "energy_above_hull_meV_per_atom": 425, "cohesive_energy_eV_per_atom": 4.77, "band_gap_eV": 2.16, "gap_is_direct": false, "least_direct_gap_eV": 2.19, "density_g_per_cm3": 1.67, "volume_Å3_per_atom": 9.65, "magnetic_order": "none", "covalent_groups_of_non_metals_per_formula_unit": {"C2H10N2": 1, "C7H3N2O6": 2}, "dimensions_of_bonding": 0, "is_polar": false, "nearest_neighbours_Å": {"H–N": 1.02, "C–H": 1.08, "O–N": 1.22, "C–O": 1.25, "C–C": 1.38}, "neighbours": {"C1": "2 H at 1.09 Å (108° apart), 1 N at 1.48 Å and 1 C at 1.52 Å (N–C–C 110°)", "C2": "2 O at 1.25 and 1.26 Å (128° apart) and 1 C at 1.51 Å", "C3, C6 and C7": "1 H at 1.08 Å and 2 C at 1.38 to 1.39 Å (C–C–C 117 to 119°)", "C4": "3 C (2 at 1.39 and 1 at 1.51 Å)", "C5 and C8": "2 C at 1.38 to 1.39 Å and 1 N at 1.46 Å", "H1, H3, H5, H7 and H8": "1 C at 1.08 to 1.09 Å", "H2 and H4": "1 N at 1.04 to 1.05 Å, facing 1 O at 1.65 to 1.68 Å (N–H···O 159 to 162°)", "H6": "1 N at 1.02 Å, facing 1 O at 2.17 Å (N–H···O 136°)", "O1 and O2": "1 C at 1.25 to 1.26 Å", "O3, O4, O5 and O6": "1 N at 1.22 to 1.23 Å", "N1": "3 H (1 at 1.02, 1 at 1.04 and 1 at 1.05 Å) and 1 C at 1.48 Å", "N2 and N3": "2 O at 1.22 to 1.23 Å (124 to 125° apart) and 1 C at 1.46 Å"}, "lowest_mixture_of_other_formulas": [{"formula": "NH4HCO3", "space_group": "Pccn", "share_of_atoms": 0.5, "formation_energy_eV_per_atom": -0.965, "structure_is_from": "the Materials Project"}, {"formula": "C3H3O3N3", "space_group": "C2/c", "share_of_atoms": 0.28, "formation_energy_eV_per_atom": -0.711, "structure_is_from": "the Materials Project"}, {"formula": "C", "share_of_atoms": 0.19}, {"formula": "CO2", "space_group": "Pa-3", "share_of_atoms": 0.03, "formation_energy_eV_per_atom": -1.384, "structure_is_from": "the Materials Project"}], "energy_above_that_mixture_meV_per_atom": 425}, "structure": {"cell": {"a": 6.453, "b": 7.677, "c": 10.39, "alpha": 94.96, "beta": 107.49, "gamma": 97.6}, "sites": [["C", "2i", 0.0053, 0.4342, 0.0508], ["C", "2i", 0.1305, 0.9739, 0.2823], ["C", "2i", 0.2052, 0.8505, 0.5052], ["C", "2i", 0.217, 0.9974, 0.4364], ["C", "2i", 0.2814, 0.8756, 0.6464], ["C", "2i", 0.3061, 0.1655, 0.5087], ["C", "2i", 0.3722, 0.0402, 0.7219], ["C", "2i", 0.3833, 0.1826, 0.6499], ["H", "2i", 0.0694, 0.5004, 0.1552], ["H", "2i", 0.0788, 0.2392, 0.9312], ["H", "2i", 0.1572, 0.6414, 0.9645], ["H", "2i", 0.1489, 0.2145, 0.1004], ["H", "2i", 0.1377, 0.7195, 0.4489], ["H", "2i", 0.3065, 0.368, 0.0493], ["H", "2i", 0.3133, 0.2801, 0.4552], ["H", "2i", 0.433, 0.0566, 0.8317], ["O", "2i", 0.0949, 0.8174, 0.2243], ["O", "2i", 0.1, 0.1115, 0.2277], ["O", "2i", 0.1434, 0.5874, 0.6594], ["O", "2i", 0.3797, 0.7427, 0.8409], ["O", "2i", 0.4467, 0.5289, 0.3311], ["O", "2i", 0.4973, 0.6243, 0.1507], ["N", "2i", 0.1487, 0.3053, 0.0314], ["N", "2i", 0.2662, 0.7236, 0.7207], ["N", "2i", 0.4865, 0.356, 0.7278]], "relaxed_in": "r²SCAN+rVV10", "before_relaxation": {"source": "a measured one from the Crystallography Open Database", "space_group": "P-1", "cell": {"a": 6.733, "b": 7.805, "c": 10.447, "alpha": 94.76, "beta": 108.28, "gamma": 97.43}, "sites": [["C", "2i", 0.0043, 0.4352, 0.0498], ["C", "2i", 0.1284, 0.9714, 0.2819], ["C", "2i", 0.2038, 0.8536, 0.5064], ["C", "2i", 0.2159, 0.996, 0.436], ["C", "2i", 0.2816, 0.879, 0.6465], ["C", "2i", 0.3062, 0.1599, 0.5073], ["C", "2i", 0.3736, 0.0407, 0.7211], ["C", "2i", 0.3835, 0.1779, 0.6474], ["H", "2i", 0.064, 0.493, 0.142], ["H", "2i", 0.079, 0.246, 0.942], ["H", "2i", 0.131, 0.624, 0.962], ["H", "2i", 0.136, 0.221, 0.091], ["H", "2i", 0.147, 0.752, 0.46], ["H", "2i", 0.268, 0.362, 0.039], ["H", "2i", 0.319, 0.255, 0.468], ["H", "2i", 0.43, 0.053, 0.821], ["O", "2i", 0.079, 0.8188, 0.2257], ["O", "2i", 0.1119, 0.1052, 0.2261], ["O", "2i", 0.1487, 0.5966, 0.6615], ["O", "2i", 0.3763, 0.7482, 0.8427], ["O", "2i", 0.4539, 0.5377, 0.3359], ["O", "2i", 0.4936, 0.6272, 0.1546], ["N", "2i", 0.1407, 0.3068, 0.0326], ["N", "2i", 0.2676, 0.7301, 0.7222], ["N", "2i", 0.4852, 0.3508, 0.7243]]}}, "measured": ["Measured at an unlisted temperature: a = 6.733 Å, b = 7.805 Å, c = 10.447 Å, α = 94.76°, β = 108.28° and γ = 97.43° (Jones et al., The journal of physical chemistry. B, 2005; COD 1506365). The relaxed volume is 5.9% smaller. In the measured cell, the relaxed fractional coordinates put every atom but H within 0.12 Å of its measured place, and every H within 0.27 Å. A measured place of H is often rough, above all where it was found with X-rays, which hardly see H and put it too near the atom that it is bonded to."], "notes_on_the_results": {"notes": ["DFT reaches this structure both by itself and after a learned potential has taken the relaxation's first steps. No distortion of lower symmetry was looked for, except any that an order of spins or orbitals brings, so the crystal may be unstable against one.", "Its volume ends 6% smaller than in the measured structure from which it began. The calculation leaves out thermal and zero-point expansion.", "The strongest bonds, judged by their lengths, form separate C₇H₃O₆N₂ and C₂H₁₀N₂ groups, and the shortest contact between those is H–O at 1.65 Å. Between atoms other than H it is O–N at 2.66 Å.", "No moments survive from a start with parallel spins.", "The band gap is indirect, from a point near k = (0.01, 0.23, −0.22) to the zone-boundary point k = (0, 0, 0.5). At their nearest, the two edges' k-points lie 0.28 Å⁻¹ apart. The least direct gap lies at the zone-boundary point k = (0, 0, 0.5). Here k is in the reciprocal axes of the conventional cell."]}, "run_times": {"relaxation_and_ground_state": ["The learned potential PET-MAD, first guess at the structure, which DFT may not use (50 atoms): 29 s on 4 vCPUs (AMD EPYC).", "r²SCAN+rVV10 single point, 2 runs (50 atoms, 24 k-points, spin-polarised): 10 to 13 s each on 16 vCPUs (AMD EPYC).", "r²SCAN+rVV10 relaxation, 3 runs (50 atoms): from 16 s (12 k-points, 10 steps) to 30 s (24 k-points, 12 steps) on 16 vCPUs (AMD EPYC), summing to 67 s.", "r²SCAN+rVV10 single point with band energies, 2 runs (50 atoms, 24 k-points): 13 s (bands at 82 k-points) and 15 s (bands at 45 k-points) on 16 vCPUs (AMD EPYC).", "Together these used 33 vCPU-minutes."]}}